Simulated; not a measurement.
{"formula": "Cs2InTiCl6", "space_group": "Immm", "property": "magnetic ground state among collinear orders", "method": {"name": "r²SCAN+U+rVV10 (U = 1.4 eV on Ti)", "program": "dft", "known_error": "On oxides and halides with a U in our tests, it told rightly whether a magnet has a net moment or is an antiferromagnet in 158 of 184, missed measured ordered moments by 0.3 μB on average, and gave an order to 10 of 11 that really have none. Its competing phases and elements may have used any of our builds. Put on one zero, their energies agreed within 0.13 meV per atom in nine of ten, but about one magnetic run in fifty ended in another state."}, "notes": ["The moments are spins alone, and a site's is that within a sphere whose radius is about 0.4 of its atom's shortest bond.", "In our tests on five chlorides and bromides, the gap in r²SCAN with a U was up to 1.5 eV too narrow.", "A U can give moments to a compound with one d electron that really has none, as it does the metal SrVO₃, and VO₂, whose ions really pair.", "With a U, an order of the d orbitals can distort a crystal far more than it really does."], "caution": "Some of these results are doubtful; see the notes after them.", "structure": {"cell": {"a": 7.579, "b": 7.636, "c": 10.8}, "sites": [["Cs", "4i", 0, 0, 0.2507], ["In", "2b", 0, 0.5, 0.5], ["Ti", "2d", 0.5, 0, 0.5], ["Cl", "4j", 0.5, 0, 0.273], ["Cl", "8n", 0.2245, 0.2733, 0]], "relaxed_in": "r²SCAN+U+rVV10 (U = 1.4 eV on Ti)", "starting_structure": "a calculated one from the Alexandria database"}, "values": {"magnetic_order": "antiferromagnetic", "kind_of_order_is_decided_in_this_method": true, "net_moment_μB_per_formula_unit": 0.0, "site_moments_μB": {"Ti": [0.84, -0.84]}, "list_of_orders": [{"order": "the ground state's order (spins opposed in none of the Ti–Ti pairs at 7.58 Å and half at 7.62 Å)", "energy_meV_per_magnetic_atom": -0.7}, {"order": "spins opposed in all of the Ti–Ti pairs at 7.58 Å and half at 7.62 Å", "energy_meV_per_magnetic_atom": -0.4}, {"order": "spins opposed in none of the Ti–Ti pairs at 7.58 Å and all at 7.62 Å", "energy_meV_per_magnetic_atom": -0.2}, {"order": "parallel spins", "energy_meV_per_magnetic_atom": 0}]}, "ground_state": {"method": "r²SCAN+U+rVV10", "program": "dft", "energy_above_hull_meV_per_atom": 35}, "notes_on_the_results": {"notes": ["By their coarse meshes of k-points, the list's energies can be several meV off.", "The crystal's structure is within 0.1 Å of space group Fm-3m.", "The crystal's relaxation began in space group Fm-3m with 10 atoms in the primitive cell, and didn't keep that symmetry.", "Spins are parallel out to 7.58 Å, and opposed in 3/5 of the Ti–Ti pairs at 7.62 Å and in all at 10.76 Å. The spins form alternating (0 1 −1) layers, 6.2 Å apart. In the usual cubic axes of the undistorted crystal, they are (111) layers. With its spins parallel, the net moment is 1.00 μB per formula unit, which counts the spin outside the spheres too. The spins lie 7.6 Å or more apart and hardly couple, so they would be paramagnetic at all but the lowest temperatures.", "This is the lowest state found from five collinear starts. The list's distances and energies, per Ti, are from rougher runs with fewer k-points, on the structure relaxed from parallel spins. With the full k-points, and relaxed only where that promised a gain, this state lies 0.7 meV per Ti below parallel spins. Relaxing this order promised next to no gain, so its structure is the one to which the parallel start relaxed. The list leaves out the state without moments, which lies at +930.", "The electrons with a U may settle in several states, and this is the lowest that a search found in this cell. The orbitals with a U have less symmetry than the starting structure, and the atoms were free to follow. A run that starts from free atoms' orbitals, with high parallel spins, ends instead in a metal. That lies 61 meV per atom above the lowest state that a search of the orbitals finds, with both on a starting guess that a learned potential had relaxed and DFT hadn't."]}}